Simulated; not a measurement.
{"formula": "BeTe", "space_group": "P6_3mc", "property": "point defect", "of": {"defect": "Fe on Be's site"}, "method": {"name": "r²SCAN supercell at one k-point, searched from several starting structures in PBEsol, corrected for its size, and set against HSE06's band edges", "program": "VASP 6.6.1, with our DFT code for the band edges and the permittivity, and pydefect 0.10.1 for the correction", "known_error": "Twenty-nine levels of Ti to Cu, nearly all in tetrahedral semiconductors, were 0.2 eV from measured ones on average, but both in gaps of over 3.5 eV were 0.8 too high; formation energies were 0.5 eV off for Schottky and Frenkel pairs, nearly all in halides, and a like calculation of neutral oxygen vacancies was 0.8 eV off."}, "notes": ["Charges from +2 to −4 were calculated, in a supercell of 48 atoms whose images lie 10.3 Å apart. There, at one mean-value k-point, away from Γ, VASP relaxed 36 defect structures with PBEsol, and then, with r²SCAN, the best at each charge that the defect held. A relaxation stops, often at its first step in the second functional, once it is predicted to gain under 4 meV more in the first or 8 meV in the second, and that gain is counted. One that runs out of steps may have up to 50 meV left. The size correction (after Kumagai and Oba) uses a static permittivity of 7.9 to 8.3 by axis.", "Where Fe has a partly filled d or f shell, its levels are less sure, since r²SCAN misplaces such a shell.", "The remaining notes are on the crystal's structure and ground state.", "The gap in r²SCAN is typically 20 to 30% too narrow, by our tests.", "With spin–orbit coupling a gap in r²SCAN is usually too narrow, so it needn't be nearer the real one than the gap without."], "caution": "Some of these results are doubtful; see the notes after them.", "structure": {"cell": {"a": 3.987, "c": 6.582}, "sites": [["Be", "2b", "1/3", "2/3", 0], ["Te", "2b", "1/3", "2/3", 0.3736]], "relaxed_in": "r²SCAN", "starting_structure": "a calculated one from the Materials Project"}, "values": {"host_band_gap_eV": 2.92, "stable_charges": [1, 0, -1], "transition_levels": [{"charges": "+1/0", "above_valence_band_eV": 0.19, "below_conduction_band_eV": 2.73}, {"charges": "0/-1", "above_valence_band_eV": 1.61, "below_conduction_band_eV": 1.31}], "formation_energy_with_fermi_level_at_valence_band_top_eV": {"+1": 0.53, "0": 0.71, "-1": 2.32, "-2": 5.97}, "formation_energy_with_fermi_level_in_mid_gap_eV": 0.71, "growth_for_these_energies": {"favours_the_defect": "most", "chemical_potentials_from_elements_at_0_K_eV": {"Fe": -0.27, "Be": -0.92}, "in_equilibrium_with": ["solid FeTe from the Materials Project"]}, "unpaired_electrons": {"+1": 5, "0": 4, "-1": 3}, "capture_of_a_carrier": {"charge_before": -1, "captures": "hole", "zero_phonon_line_eV": 1.61, "relaxation_energy_eV": 0.1, "mean_phonon_energy_meV": null, "huang_rhys_factor": null, "classical_barrier_to_nonradiative_capture_eV": null, "emission_peak_if_radiative_eV": 1.51, "emission_width_at_300_K_eV": 0.17}}, "ground_state": {"method": "r²SCAN", "program": "our DFT code", "energy_above_hull_meV_per_atom": 6, "magnetic_order": "none"}, "notes_on_the_results": {"notes": ["Aligned by the mean electrostatic potential, HSE06's valence-band top lies 0.28 eV below r²SCAN's, and its conduction-band bottom 0.07 eV above r²SCAN's, whose gap is 2.57 eV with the supercell's settings. These values leave out spin–orbit coupling, which narrows the ground state's gap by 0.29 eV. Unless it is said below, a deep level stays put while those edges move, so its depth changes by that edge's shift.", "At a charge of 0, with four unpaired electrons and 93% of the atoms' spin on one Fe, it has 4 Te at 2.59 Å, where Be had 4 Te at 2.45 Å. At a charge of −1, with three unpaired electrons and 98% of the atoms' spin on one Fe, it has 4 Te at 2.57 Å, where Be had 4 Te at 2.45 Å. At a charge of +1, with five unpaired electrons and 83% of the atoms' spin on one Fe, it has 4 Te at 2.60 Å, where Be had 4 Te at 2.45 Å.", "At a charge of −1 the defect can capture a hole from the valence-band top, which frees 1.61 eV. The atoms then move, by 0.9 amu^½ Å in mass-weighted distance, and give 0.10 eV to phonons, so the emission peaks at 1.51 eV. Of that relaxation, 0.04 eV is the correction for the cell's size, mostly for the ions' polarisation beyond it. The motion and its forces are only those within the cell. They relax too little within the cell for the phonons' energy to be told from noise, but by a classical estimate the band is 0.17 eV wide at half its height at 300 K. As it came, that energy is 50 meV, for a Huang–Rhys factor of 1.9, which is only for information. The two states' parabolas cross 5.9 eV up, which is the classical barrier to capture without light. Any error in HSE06's gap passes into these energies. This isn't the light of a transition within Fe's own d or f shells, which wasn't calculated. With so little relaxation the barrier can't be told from noise either. In our tests in GaN, this method's emission peaks were 0.15 to 0.9 eV too low.", "With the Fermi level at the valence-band top, the formation energy is 2.23 eV at a charge of +2 and 15.05 eV at −4. By these runs those charges are never stable, and in a larger cell the defect may not keep them.", "With the Fermi level less than 0.60 eV below the conduction-band bottom its energy is below zero, so it would form until it had pushed the Fermi level back.", "The level (+1/0) lies inside r²SCAN's own valence band, and would leave the gap if it moved with that edge to HSE06's. An electron that might trap itself beside it wasn't sought. Only the nearest neighbours are listed, so longer bonds may be left out. HSE06 often makes so wide a gap too narrow, by a few tenths of an eV or, in the widest, by over 2 eV, so levels may lie further from one edge or both than is given, and one just inside the true gap may be missed. The edges' error also passes into the formation energies of charged states, and of those with a shallow or localised carrier.", "The remaining notes are on the crystal's structure and ground state.", "The crystal lies 6 meV per atom above another structure of this formula, one from the Materials Project in space group F-43m."]}, "run_times": {"this_property": ["Our DFT code, r²SCAN single point (4 atoms, 144 k-points): 3 s on 4 vCPUs (AMD EPYC).", "Our DFT code, HSE06 single point (4 atoms, 144 k-points): 9 s on 16 vCPUs (AMD EPYC).", "Our DFT code, r²SCAN single point with band energies (4 atoms, 320 k-points, bands at 4 k-points): 8 s on 4 vCPUs (AMD EPYC).", "Our DFT code, r²SCAN DFPT Γ-point phonons, permittivity and Born charges with their ground state (4 atoms, 144 k-points, 600-point k-mesh for the density and further k-points of its own for the field's response): 31 s on 4 vCPUs (AMD EPYC).", "pydefect, finite-size charge corrections, 41 runs: 1 to 3 s each on 4 vCPUs (AMD EPYC), summing to 95 s.", "Its runs, timed or not, include those on the perfect crystal, and any on an element, but not those behind its hull of competing phases."]}}